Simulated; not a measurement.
{"formula": "Ti2SeS3", "space_group": "Pm", "property": "band gap", "method": {"name": "HSE06, without phonons or spin–orbit coupling, but for the values that name the coupling", "program": "dft"}, "notes": ["The change that spin–orbit coupling makes to the gap is from HSE06 made self-consistent with it.", "In our tests on 16 gaps under 4 eV, HSE06 with the coupling was 0.2 eV narrower than measured on average, and it can be 1 eV narrower in an ionic crystal.", "Coordinates of k are in the reciprocal axes of the conventional cell."], "caution": "The crystal's structure or ground state is in some doubt; see the notes after the results.", "values": {"band_gap_eV": 0.27, "gap_type": "indirect", "valence_top_at": "Γ", "conduction_bottom_at": "zone-boundary point k = (0.5, 0.5, 0.5)", "least_direct_gap_eV": 0.48, "least_direct_gap_at": "zone-boundary point k = (0, 0, 0.5)", "band_gap_with_spin_orbit_eV": 0.21, "least_direct_gap_with_spin_orbit_eV": 0.43}, "structure": {"cell": {"a": 5.964, "b": 3.441, "c": 5.858, "beta": 89.93}, "sites": [["Ti", "1a", 0, 0, 0], ["Ti", "1b", 0.493, 0.5, 0.004], ["Se", "1a", 0.6635, 0, 0.7318], ["S", "1a", 0.3299, 0, 0.2382], ["S", "1b", 0.1631, 0.5, 0.7607], ["S", "1b", 0.8285, 0.5, 0.2339]], "relaxed_in": "r²SCAN+rVV10", "starting_structure": "a calculated one from the Open Quantum Materials Database"}, "ground_state": {"method": "r²SCAN+rVV10", "program": "dft", "energy_above_hull_meV_per_atom": 2, "band_gap_eV": 0.0, "magnetic_order": "none"}, "notes_on_the_results": {"notes": ["The remaining notes are on the crystal's structure and ground state.", "The ground state's bands, in r²SCAN+rVV10, touch or overlap only slightly, and that functional can close a real gap."], "on_the_method": {"known_error": "In our tests on 27 semiconductors to which it gave under 1 eV, HSE06 missed the measured gap by 0.2 eV on average."}}, "run_times": {"this_property": ["HSE06 single point with band energies, 2 runs (6 atoms, 128 k-points): 26 s (bands at 1 k-point) and 37 s (bands at 5 k-points) on 16 vCPUs (AMD EPYC).", "HSE06 single point (6 atoms, 128 k-points): 72 s on 16 vCPUs (AMD EPYC).", "r²SCAN+SOC single point with band energies (6 atoms, 216 k-points, with a search for the band edges over many further k-points): 18 s on 16 vCPUs (AMD EPYC).", "HSE06+SOC single point (6 atoms, 128 k-points): 2.2 min on 16 vCPUs (AMD EPYC).", "HSE06+SOC single point with band energies (6 atoms, 128 k-points, bands at 5 k-points): 3.8 min on 16 vCPUs (AMD EPYC).", "r²SCAN single point, 2 runs (6 atoms): 6 s (72 k-points) and 32 s (700 k-points) on 4 vCPUs (AMD EPYC).", "r²SCAN single point with band energies, 2 runs (6 atoms, 400 k-points): 14 s (bands at 486 k-points) and 35 s (bands at 1,630 k-points) on 16 vCPUs (AMD EPYC).", "r²SCAN single point with band energies (6 atoms, 400 k-points, bands at 19 k-points): 20 s on 4 vCPUs (AMD EPYC).", "Together these used 2.6 vCPU-hours."]}}